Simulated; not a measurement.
{"material": "amorphous La₁O₀.₉₁N₀.₃₉ on GaAs", "family": "amorphous insulators on silicon, germanium and other cubic channels", "design": {"channel": "GaAs", "host": "La", "guest": null, "share": 0.2, "nitrogen": 0.3}, "what": "one periodic stack of amorphous La₁O₀.₉₁N₀.₃₉ and GaAs(001), with two interfaces", "formula": "Ga48La51As40N23O54", "method": "A stack is periodic, with two abrupt interfaces on GaAs(001), and has no native oxide, interlayer, hydrogen or fixed charge. Both of the channel's faces end in Ga. The insulator has just enough extra anions to take the electrons of the faces' cut bonds. The insulator was melted and quenched between the faces by the learned potential PET-MAD, with every mass set to 25 u, under restraints that keep the channel whole, its back bonds free of anions, the anions apart and the film unpolarised. Then r²SCAN relaxed it for up to about eight steps at one k-point, with the channel's inner planes held, and lined up the two sides by the potentials at their atoms. The insulator's edges are medians over 6 cells of the glass alone, which PET-MAD quenched and r²SCAN relaxed. They are from PBE0 with 1/ε∞ of exact exchange, in one snapshot of PET-MAD's zero-point and 300 K vibrations. The channel's edges are HSE06's at r²SCAN's lattice, with the valence edge raised as spin–orbit coupling raises r²SCAN's. The code is our DFT code, but for the channel's lattice and spin–orbit shift and the glass's ε∞, which are VASP's.", "check_against_measurements": {"summary": "This method failed its check, against internal photoemission from one group on 12 channels and photoemission from seven groups on silicon. Between channels, a change in the insulator's conduction edge over the channel's valence edge was 0.68 eV off (root mean square), where 0.5 was allowed and predicting no change gives 0.70. A change of insulator was 0.69 eV off for electrons, against 0.64, and 0.87 for holes, against 0.92. Without silica, both were about twice as far off as predicting no change. Against internal photoemission, the conduction edges of insulators other than silica lay 0.5 eV too low on silicon, on average, and 0.5 eV too high on germanium. Barriers for holes were 0.7 eV too high on average, and Al₂O₃'s and HfO₂'s on silicon 0.9 to 2.3 eV too high. Nine of the alloy channels weren't compared, SiGe among them. The channel's gap, which the barrier for electrons subtracts, is unchecked, as are the density, the permittivity and the bonds.", "properties": {}}, "caveats": ["The potential feels no long-range field, and it sets where the ions near the interface end up, and so the interface's dipole. Melting eight pairs again in r²SCAN moved their mean barriers by up to 0.7 eV, and the standard errors leave that out.", "A stack has a gap if r²SCAN gives it over 0.3 eV at its one k-point. The others are averaged in, and the mean is unsound if they are the majority.", "By our own rule, a cell is partly crystallised if its cations' strongest Bragg peak is over half a perfect crystal's. Glassy ones have 0.15 to 0.4 of it, and some lie between.", "The hybrid's gaps of these glasses can miss those of real films by about 2 eV either way. Silica's is 9.9 eV against a measured 8.9 (Afanas'ev and Stesmans, 2000)."], "against_photoemission": "This very pair wasn't compared. In the check's AlLaO₃ on GaAs, the insulator's conduction edge over the channel's valence edge is 0.48 eV above one group's measured value, and the barrier for holes is 0.13 eV below what follows from that group's gap of the insulator. Nitrogen moves the valence edge, and this design may miss by another amount.", "this_stack": {"electron_barrier_ev": 0.484, "hole_barrier_ev": 1.08, "r2scan_gap_at_one_k_point_ev": 0.735}, "mean_of_all_stacks": {"electron_barrier_ev": 0.807, "hole_barrier_ev": 0.76, "percent_with_a_gap": 70.0}, "partly_crystallised": false, "strongest_bragg_peak_of_the_cations": 0.222, "mean_atom_of_the_channel_faces": {"bonds_to_insulator_anions": 1.812, "bonds_to_insulator_cations": 0.0, "bonds_along_the_face": 0.0, "share_with_under_four_bonds": 0.188}, "largest_force_left_ev_angstrom": 0.305, "quench_ps": 14.1, "structure_from_learned_potential": {"lattice_angstrom": [[11.336, 0.0, 0.0], [0.0, 11.336, 0.0], [0.0, 0.0, 34.533]], "sites_fractional": [["Ga", 0.0367, 0.0641, 0.4218], ["Ga", 0.2557, 0.2468, 0.4066], ["Ga", 0.9928, 0.5061, 0.4121], ["Ga", 0.2796, 0.8035, 0.3941], ["Ga", 0.4668, 0.9857, 0.4116], ["Ga", 0.7948, 0.3015, 0.4263], ["Ga", 0.4586, 0.4757, 0.4171], ["Ga", 0.7467, 0.7529, 0.4063], ["As", 0.1213, 0.3802, 0.3697], ["As", 0.3779, 0.1241, 0.366], ["As", 0.1058, 0.8934, 0.3712], ["As", 0.3726, 0.6247, 0.37], ["As", 0.6278, 0.3813, 0.3776], ["As", 0.8752, 0.1393, 0.3785], ["As", 0.622, 0.8853, 0.3716], ["As", 0.875, 0.629, 0.3677], ["Ga", 0.9981, 0.2533, 0.3301], ["Ga", 0.2475, 0.0021, 0.3275], ["Ga", 0.0022, 0.7542, 0.3275], ["Ga", 0.247, 0.4995, 0.3283], ["Ga", 0.5076, 0.2555, 0.3301], ["Ga", 0.7554, 0.0079, 0.3304], ["Ga", 0.5024, 0.7503, 0.3287], ["Ga", 0.7448, 0.4972, 0.3296], ["As", 0.125, 0.125, 0.2872], ["As", 0.375, 0.375, 0.2872], ["As", 0.125, 0.625, 0.2872], ["As", 0.375, 0.875, 0.2872], ["As", 0.625, 0.125, 0.2872], ["As", 0.875, 0.375, 0.2872], ["As", 0.625, 0.625, 0.2872], ["As", 0.875, 0.875, 0.2872], ["Ga", 0.0, 0.0, 0.2462], ["Ga", 0.25, 0.25, 0.2462], ["Ga", 0.0, 0.5, 0.2462], ["Ga", 0.25, 0.75, 0.2462], ["Ga", 0.5, 0.0, 0.2462], ["Ga", 0.75, 0.25, 0.2462], ["Ga", 0.5, 0.5, 0.2462], ["Ga", 0.75, 0.75, 0.2462], ["As", 0.125, 0.375, 0.2052], ["As", 0.375, 0.125, 0.2052], ["As", 0.125, 0.875, 0.2052], ["As", 0.375, 0.625, 0.2052], ["As", 0.625, 0.375, 0.2052], ["As", 0.875, 0.125, 0.2052], ["As", 0.625, 0.875, 0.2052], ["As", 0.875, 0.625, 0.2052], ["Ga", 0.0, 0.25, 0.1641], ["Ga", 0.25, 0.0, 0.1641], ["Ga", 0.0, 0.75, 0.1641], ["Ga", 0.25, 0.5, 0.1641], ["Ga", 0.5, 0.25, 0.1641], ["Ga", 0.75, 0.0, 0.1641], ["Ga", 0.5, 0.75, 0.1641], ["Ga", 0.75, 0.5, 0.1641], ["As", 0.125, 0.125, 0.1231], ["As", 0.375, 0.375, 0.1231], ["As", 0.125, 0.625, 0.1231], ["As", 0.375, 0.875, 0.1231], ["As", 0.625, 0.125, 0.1231], ["As", 0.875, 0.375, 0.1231], ["As", 0.625, 0.625, 0.1231], ["As", 0.875, 0.875, 0.1231], ["Ga", 0.0079, 0.9974, 0.0822], ["Ga", 0.2476, 0.251, 0.0789], ["Ga", 0.0055, 0.4965, 0.08], ["Ga", 0.2535, 0.7475, 0.0834], ["Ga", 0.5063, 0.9964, 0.0806], ["Ga", 0.7468, 0.248, 0.0817], ["Ga", 0.4979, 0.4972, 0.0816], ["Ga", 0.7538, 0.7472, 0.0823], ["As", 0.1302, 0.3844, 0.0292], ["As", 0.3731, 0.1122, 0.0365], ["As", 0.144, 0.8775, 0.041], ["As", 0.379, 0.6286, 0.0405], ["As", 0.6168, 0.3692, 0.0378], ["As", 0.88, 0.1252, 0.0412], ["As", 0.6391, 0.8701, 0.038], ["As", 0.8765, 0.622, 0.0403], ["Ga", 0.954, 0.2793, 0.9984], ["Ga", 0.3024, 0.946, 0.9932], ["Ga", 0.014, 0.7513, 0.0058], ["Ga", 0.2463, 0.5654, 0.9883], ["Ga", 0.4865, 0.2435, 0.9966], ["Ga", 0.7941, 0.9727, 0.0004], ["Ga", 0.5138, 0.7396, 0.9973], ["Ga", 0.7452, 0.4993, 0.999], ["La", 0.9797, 0.7791, 0.4655], ["O", 0.958, 0.7166, 0.6928], ["La", 0.3469, 0.5152, 0.6374], ["O", 0.8882, 0.6121, 0.908], ["N", 0.4747, 0.6105, 0.772], ["O", 0.2021, 0.4791, 0.522], ["O", 0.3307, 0.2138, 0.5113], ["O", 0.6359, 0.78, 0.7098], ["N", 0.251, 0.7566, 0.5148], ["La", 0.2401, 0.9755, 0.843], ["O", 0.2028, 0.9968, 0.9511], ["O", 0.8554, 0.3749, 0.6069], ["O", 0.765, 0.4023, 0.8012], ["La", 0.8077, 0.8847, 0.8375], ["O", 0.6704, 0.8897, 0.7859], ["O", 0.4647, 0.9695, 0.5329], ["La", 0.4549, 0.2303, 0.874], ["La", 0.1227, 0.6532, 0.5584], ["La", 0.7966, 0.3488, 0.7357], ["O", 0.0651, 0.1271, 0.6844], ["O", 0.1371, 0.866, 0.6493], ["La", 0.6246, 0.0196, 0.5727], ["N", 0.4833, 0.0523, 0.7183], ["O", 0.4083, 0.6837, 0.677], ["O", 0.758, 0.0182, 0.9502], ["O", 0.3027, 0.6567, 0.5903], ["La", 0.7943, 0.2192, 0.925], ["O", 0.5226, 0.4192, 0.6644], ["N", 0.4765, 0.9891, 0.6224], ["La", 0.0074, 0.4813, 0.9373], ["O", 0.8909, 0.0714, 0.8722], ["O", 0.1074, 0.6592, 0.9712], ["O", 0.0102, 0.233, 0.5265], ["La", 0.463, 0.5935, 0.5411], ["La", 0.5703, 0.8064, 0.6441], ["O", 0.7068, 0.2035, 0.6889], ["O", 0.3757, 0.9592, 0.7932], ["La", 0.5118, 0.4825, 0.9403], ["O", 0.2424, 0.1539, 0.88], ["O", 0.9149, 0.8593, 0.977], ["La", 0.7738, 0.7055, 0.5715], ["O", 0.9548, 0.9875, 0.4631], ["La", 0.1707, 0.707, 0.692], ["O", 0.8598, 0.6864, 0.8175], ["La", 0.1504, 0.324, 0.6881], ["La", 0.8245, 0.7521, 0.7444], ["O", 0.8569, 0.9463, 0.7127], ["O", 0.9481, 0.6871, 0.606], ["N", 0.8451, 0.3856, 0.9706], ["N", 0.7156, 0.2521, 0.4731], ["La", 0.3773, 0.1701, 0.7697], ["La", 0.6389, 0.4187, 0.6081], ["La", 0.9099, 0.5423, 0.6555], ["La", 0.4938, 0.7347, 0.8445], ["La", 0.8646, 0.2033, 0.6434], ["O", 0.1279, 0.4851, 0.8246], ["La", 0.5478, 0.4284, 0.804], ["N", 0.4405, 0.4242, 0.5769], ["O", 0.5497, 0.7496, 0.5756], ["O", 0.9993, 0.1925, 0.9509], ["La", 0.3515, 0.8635, 0.5763], ["O", 0.7913, 0.0694, 0.5275], ["N", 0.9046, 0.4124, 0.4473], ["La", 0.7328, 0.0486, 0.4645], ["N", 0.5017, 0.5277, 0.4694], ["N", 0.4423, 0.26, 0.9454], ["O", 0.9371, 0.3504, 0.6886], ["La", 0.6862, 0.0552, 0.7391], ["O", 0.6952, 0.5251, 0.5391], ["N", 0.55, 0.5412, 0.867], ["O", 0.1611, 0.1292, 0.7966], ["N", 0.3587, 0.8763, 0.4333], ["La", 0.2936, 0.4992, 0.8724], ["La", 0.2813, 0.6214, 0.4671], ["La", 0.0802, 0.7063, 0.8207], ["O", 0.147, 0.3673, 0.9045], ["O", 0.8584, 0.1628, 0.77], ["La", 0.7658, 0.2099, 0.8302], ["O", 0.7722, 0.545, 0.7183], ["La", 0.9245, 0.8725, 0.6484], ["N", 0.3609, 0.3471, 0.8218], ["O", 0.6353, 0.1374, 0.8813], ["N", 0.3178, 0.5632, 0.9394], ["La", 0.0148, 0.0428, 0.7511], ["O", 0.2005, 0.0167, 0.5618], ["N", 0.6675, 0.8199, 0.8859], ["O", 0.6827, 0.2075, 0.5941], ["O", 0.8804, 0.3404, 0.8751], ["O", 0.0893, 0.8661, 0.8797], ["N", 0.7757, 0.7365, 0.458], ["La", 0.4927, 0.165, 0.662], ["La", 0.5582, 0.9652, 0.9195], ["La", 0.1769, 0.0547, 0.6324], ["N", 0.1585, 0.1548, 0.442], ["La", 0.2786, 0.5064, 0.773], ["O", 0.9677, 0.793, 0.53], ["La", 0.1075, 0.3339, 0.477], ["O", 0.4038, 0.9099, 0.8807], ["N", 0.6342, 0.6199, 0.9732], ["La", 0.786, 0.528, 0.8557], ["La", 0.2628, 0.7772, 0.9204], ["O", 0.2991, 0.3343, 0.7339], ["N", 0.2827, 0.6953, 0.8546], ["La", 0.7677, 0.7411, 0.9402], ["O", 0.9798, 0.8806, 0.7887], ["La", 0.3189, 0.0009, 0.4897], ["La", 0.0033, 0.0171, 0.5399], ["La", 0.2209, 0.2098, 0.9455], ["La", 0.5677, 0.5762, 0.7088], ["N", 0.4176, 0.8494, 0.9674], ["La", 0.4686, 0.8481, 0.7488], ["O", 0.5175, 0.0762, 0.4545], ["O", 0.2772, 0.2498, 0.6356], ["La", 0.7132, 0.5356, 0.4721], ["O", 0.7454, 0.8809, 0.6107], ["N", 0.5776, 0.4137, 0.8754], ["O", 0.7083, 0.6085, 0.6293], ["O", 0.9757, 0.0521, 0.6072], ["N", 0.3423, 0.3632, 0.4345], ["O", 0.1688, 0.6769, 0.7599], ["La", 0.2773, 0.3075, 0.5647], ["La", 0.4866, 0.2823, 0.4767], ["La", 0.9991, 0.9871, 0.9249], ["La", 0.1054, 0.2822, 0.8438], ["La", 0.8166, 0.2796, 0.5378], ["O", 0.5908, 0.2134, 0.7867], ["O", 0.0869, 0.602, 0.4452], ["N", 0.1478, 0.5217, 0.6634]]}, "structure_after_r2scan": {"lattice_angstrom": [[11.336, 0.0, 0.0], [0.0, 11.336, 0.0], [0.0, 0.0, 34.533]], "sites_fractional": [["Ga", 0.0362, 0.0563, 0.4228], ["Ga", 0.2494, 0.2447, 0.4075], ["Ga", 0.9892, 0.5025, 0.4129], ["Ga", 0.2741, 0.8018, 0.3912], ["Ga", 0.46, 0.9698, 0.4131], ["Ga", 0.7885, 0.2962, 0.4264], ["Ga", 0.4529, 0.4725, 0.4173], ["Ga", 0.7388, 0.7451, 0.4057], ["As", 0.1184, 0.3787, 0.37], ["As", 0.3754, 0.1187, 0.3681], ["As", 0.1025, 0.8948, 0.3696], ["As", 0.3698, 0.622, 0.3687], ["As", 0.6242, 0.3803, 0.3777], ["As", 0.8755, 0.1379, 0.3789], ["As", 0.6186, 0.8818, 0.3712], ["As", 0.8753, 0.6278, 0.3678], ["Ga", 0.997, 0.2512, 0.3302], ["Ga", 0.2478, 0.0017, 0.3272], ["Ga", 0.0004, 0.7519, 0.3271], ["Ga", 0.2449, 0.497, 0.3279], ["Ga", 0.5051, 0.2519, 0.331], ["Ga", 0.754, 0.0065, 0.3311], ["Ga", 0.5001, 0.7476, 0.328], ["Ga", 0.7435, 0.4953, 0.3298], ["As", 0.125, 0.125, 0.2872], ["As", 0.375, 0.375, 0.2872], ["As", 0.125, 0.625, 0.2872], ["As", 0.375, 0.875, 0.2872], ["As", 0.625, 0.125, 0.2872], ["As", 0.875, 0.375, 0.2872], ["As", 0.625, 0.625, 0.2872], ["As", 0.875, 0.875, 0.2872], ["Ga", 0.0, 0.0, 0.2462], ["Ga", 0.25, 0.25, 0.2462], ["Ga", 0.0, 0.5, 0.2462], ["Ga", 0.25, 0.75, 0.2462], ["Ga", 0.5, 0.0, 0.2462], ["Ga", 0.75, 0.25, 0.2462], ["Ga", 0.5, 0.5, 0.2462], ["Ga", 0.75, 0.75, 0.2462], ["As", 0.125, 0.375, 0.2052], ["As", 0.375, 0.125, 0.2052], ["As", 0.125, 0.875, 0.2052], ["As", 0.375, 0.625, 0.2052], ["As", 0.625, 0.375, 0.2052], ["As", 0.875, 0.125, 0.2052], ["As", 0.625, 0.875, 0.2052], ["As", 0.875, 0.625, 0.2052], ["Ga", 0.0, 0.25, 0.1641], ["Ga", 0.25, 0.0, 0.1641], ["Ga", 0.0, 0.75, 0.1641], ["Ga", 0.25, 0.5, 0.1641], ["Ga", 0.5, 0.25, 0.1641], ["Ga", 0.75, 0.0, 0.1641], ["Ga", 0.5, 0.75, 0.1641], ["Ga", 0.75, 0.5, 0.1641], ["As", 0.125, 0.125, 0.1231], ["As", 0.375, 0.375, 0.1231], ["As", 0.125, 0.625, 0.1231], ["As", 0.375, 0.875, 0.1231], ["As", 0.625, 0.125, 0.1231], ["As", 0.875, 0.375, 0.1231], ["As", 0.625, 0.625, 0.1231], ["As", 0.875, 0.875, 0.1231], ["Ga", 0.0084, 0.998, 0.0823], ["Ga", 0.2533, 0.2457, 0.0775], ["Ga", 0.0058, 0.4958, 0.0807], ["Ga", 0.2548, 0.7464, 0.0832], ["Ga", 0.5039, 0.0001, 0.0797], ["Ga", 0.7426, 0.2514, 0.0807], ["Ga", 0.4997, 0.4949, 0.081], ["Ga", 0.7536, 0.7473, 0.083], ["As", 0.1307, 0.3849, 0.0315], ["As", 0.3828, 0.1194, 0.0347], ["As", 0.1449, 0.8789, 0.0422], ["As", 0.3745, 0.6229, 0.0402], ["As", 0.6085, 0.3645, 0.0381], ["As", 0.8798, 0.1266, 0.0421], ["As", 0.6387, 0.8716, 0.0393], ["As", 0.8753, 0.6212, 0.0428], ["Ga", 0.9552, 0.2864, 0.001], ["Ga", 0.3054, 0.9505, 0.9953], ["Ga", 0.0148, 0.7479, 0.0089], ["Ga", 0.2306, 0.557, 0.9886], ["Ga", 0.5263, 0.2021, 0.9844], ["Ga", 0.7998, 0.9683, 0.0023], ["Ga", 0.5148, 0.7363, 0.9998], ["Ga", 0.7396, 0.499, 0.0034], ["La", 0.9697, 0.7614, 0.4656], ["O", 0.9661, 0.7034, 0.6938], ["La", 0.346, 0.4889, 0.6405], ["O", 0.8834, 0.6043, 0.9047], ["N", 0.4725, 0.5627, 0.7625], ["O", 0.1641, 0.4377, 0.5317], ["O", 0.3532, 0.1908, 0.5137], ["O", 0.6295, 0.7706, 0.7179], ["N", 0.2554, 0.7274, 0.5195], ["La", 0.2452, 0.9544, 0.8463], ["O", 0.2025, 0.9974, 0.954], ["O", 0.8477, 0.3578, 0.611], ["O", 0.7569, 0.3813, 0.8042], ["La", 0.8483, 0.8617, 0.8453], ["O", 0.7333, 0.8857, 0.7927], ["O", 0.4525, 0.9356, 0.5354], ["La", 0.4584, 0.2281, 0.8784], ["La", 0.1082, 0.6265, 0.559], ["La", 0.7815, 0.3137, 0.7384], ["O", 0.0756, 0.0815, 0.6843], ["O", 0.1419, 0.8453, 0.6368], ["La", 0.6068, 0.0002, 0.5727], ["N", 0.475, 0.008, 0.7172], ["O", 0.4083, 0.6771, 0.6768], ["O", 0.7743, 0.0112, 0.9512], ["O", 0.2767, 0.6288, 0.5963], ["La", 0.7768, 0.2187, 0.9336], ["O", 0.5244, 0.3979, 0.6641], ["N", 0.4592, 0.9845, 0.6232], ["La", 0.9933, 0.4523, 0.9276], ["O", 0.8935, 0.0625, 0.8728], ["O", 0.1014, 0.6567, 0.9735], ["O", 0.9899, 0.2103, 0.5232], ["La", 0.4556, 0.5797, 0.5435], ["La", 0.5563, 0.8175, 0.6514], ["O", 0.6928, 0.1707, 0.6894], ["O", 0.398, 0.9086, 0.7991], ["La", 0.4937, 0.4804, 0.946], ["O", 0.2535, 0.1395, 0.8792], ["O", 0.9167, 0.856, 0.9808], ["La", 0.7619, 0.6885, 0.5792], ["O", 0.9565, 0.9714, 0.4622], ["La", 0.175, 0.6987, 0.6863], ["O", 0.8792, 0.663, 0.816], ["La", 0.1432, 0.2867, 0.6899], ["La", 0.835, 0.7375, 0.7491], ["O", 0.8566, 0.9287, 0.7117], ["O", 0.9423, 0.6603, 0.6091], ["N", 0.8438, 0.3904, 0.9752], ["N", 0.71, 0.2381, 0.4719], ["La", 0.386, 0.1322, 0.7699], ["La", 0.6341, 0.3981, 0.6071], ["La", 0.9041, 0.5186, 0.6608], ["La", 0.4995, 0.7535, 0.8481], ["La", 0.8477, 0.1809, 0.6429], ["O", 0.1592, 0.4886, 0.8125], ["La", 0.5401, 0.4034, 0.8035], ["N", 0.4356, 0.4095, 0.5775], ["O", 0.5328, 0.7293, 0.5849], ["O", 0.9976, 0.2091, 0.9525], ["La", 0.3347, 0.833, 0.5801], ["O", 0.7744, 0.0469, 0.5259], ["N", 0.8946, 0.4109, 0.4475], ["La", 0.7274, 0.0313, 0.462], ["N", 0.4947, 0.5266, 0.4694], ["N", 0.4204, 0.2751, 0.9448], ["O", 0.9274, 0.3148, 0.6905], ["La", 0.6783, 0.0141, 0.7415], ["O", 0.6801, 0.5238, 0.5413], ["N", 0.5355, 0.5468, 0.8649], ["O", 0.18, 0.0934, 0.7941], ["N", 0.3507, 0.8587, 0.4343], ["La", 0.3059, 0.5052, 0.869], ["La", 0.2925, 0.6423, 0.4631], ["La", 0.1078, 0.6898, 0.8128], ["O", 0.153, 0.3607, 0.8961], ["O", 0.8677, 0.1513, 0.7714], ["La", 0.7778, 0.1904, 0.8342], ["O", 0.7828, 0.5214, 0.7204], ["La", 0.9266, 0.8597, 0.6495], ["N", 0.354, 0.3114, 0.8175], ["O", 0.6396, 0.1377, 0.8855], ["N", 0.302, 0.5597, 0.939], ["La", 0.0151, 0.0236, 0.7502], ["O", 0.1914, 0.9988, 0.5558], ["N", 0.6769, 0.8111, 0.8895], ["O", 0.6769, 0.1884, 0.5928], ["O", 0.8513, 0.346, 0.8838], ["O", 0.0762, 0.8691, 0.8831], ["N", 0.7654, 0.7324, 0.4573], ["La", 0.4825, 0.1492, 0.6676], ["La", 0.5692, 0.958, 0.9245], ["La", 0.1751, 0.0399, 0.6268], ["N", 0.1547, 0.1517, 0.4432], ["La", 0.2844, 0.4818, 0.7563], ["O", 0.9586, 0.7742, 0.5299], ["La", 0.0891, 0.3307, 0.4778], ["O", 0.4146, 0.9106, 0.8845], ["N", 0.6317, 0.6189, 0.9763], ["La", 0.7712, 0.5251, 0.8543], ["La", 0.2539, 0.7723, 0.9251], ["O", 0.3108, 0.2772, 0.728], ["N", 0.2793, 0.7065, 0.858], ["La", 0.7763, 0.7283, 0.9428], ["O", 0.0025, 0.8549, 0.7851], ["La", 0.315, 0.9939, 0.4935], ["La", 0.9904, 0.997, 0.5385], ["La", 0.2224, 0.2147, 0.9443], ["La", 0.5892, 0.5635, 0.7037], ["N", 0.4161, 0.8454, 0.9703], ["La", 0.4255, 0.7984, 0.7457], ["O", 0.5167, 0.0569, 0.4553], ["O", 0.2561, 0.2439, 0.6337], ["La", 0.7029, 0.5345, 0.4736], ["O", 0.7365, 0.8691, 0.6152], ["N", 0.5355, 0.426, 0.8761], ["O", 0.7081, 0.5815, 0.6362], ["O", 0.9694, 0.0388, 0.6057], ["N", 0.3401, 0.3592, 0.4345], ["O", 0.2248, 0.6931, 0.7535], ["La", 0.2766, 0.2894, 0.564], ["La", 0.4863, 0.2678, 0.4727], ["La", 0.9986, 0.9952, 0.9286], ["La", 0.1568, 0.2688, 0.8339], ["La", 0.8033, 0.2545, 0.5362], ["O", 0.5977, 0.1915, 0.7808], ["O", 0.0872, 0.5886, 0.4479], ["N", 0.1727, 0.4944, 0.6815]]}, "definitions": "The barrier for holes is the channel's valence edge less the insulator's, and that for electrons is the insulator's conduction edge less the channel's. By our own rule, the glass's valence edge passes over one filled level for every 20 anions, which in oxides usually puts it 0.2 to 0.7 eV under the highest, and with nitrogen can put it further. Its conduction edge passes over up to as many empty levels that are spread over fewer than ten atoms.", "run_times": ["r²SCAN and HSE06 on the channel's crystal in our DFT code (8 atoms): 46 s on 16 vCPUs (Intel Xeon).", "melt, quench and vibrations of the glass with PET-MAD, 6 runs (92 atoms): 809 to 1,671 s each on 4 vCPUs (AMD EPYC, Intel Xeon).", "r²SCAN relaxation of the glass in our DFT code, 6 runs (92 atoms): 412 to 1,314 s each on 16 vCPUs (AMD EPYC).", "levels of the glass in our DFT code, once with HSE06 and twice with dielectric-dependent PBE0, 6 runs (92 atoms): 327 to 481 s each on 16 vCPUs (AMD EPYC).", "melt and quench of the insulator on the channel with PET-MAD, 10 runs (216 atoms): 580 to 2,804 s each on 16 vCPUs (AMD EPYC, Intel Xeon).", "r²SCAN relaxation of the stack in our DFT code, 10 runs (216 atoms): 360 to 957 s each on 16 vCPUs (AMD EPYC, Intel Xeon)."]}